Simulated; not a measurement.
{"formula": "Sr2CoTaO6", "space_group": "Fm-3m", "property": "point defect", "of": {"defect": "Co vacancy"}, "method": {"name": "HSE06 supercell at one k-point, with the atoms held where r²SCAN left them after a search in PBEsol, and corrected for its size", "program": "VASP 6.6.1, with our DFT code for the band gap and the permittivities, and pydefect 0.10.1 for the correction"}, "notes": ["Only the nearest neighbours are listed, so longer bonds may be left out. The host's Co may turn high-spin beside a defect, which wasn't sought, so lower states may have been missed.", "HSE06 may make the gap of a non-magnetic compound of Co far too wide, as it does pyrite's by over 1 eV, so levels may lie nearer one edge or both than is given.", "The remaining notes are on the crystal's structure and ground state.", "The gap in r²SCAN is typically 20 to 30% too narrow, by our tests."], "caution": "Some of these results are doubtful; see the notes after them.", "values": {"host_band_gap_eV": 3.98, "stable_charges": null, "transition_levels": [{"charges": "+1/-3", "above_valence_band_eV": null, "below_conduction_band_eV": null}]}, "structure": {"cell": {"a": 7.765}, "sites": [["Sr", "8c", 0.25, 0.25, 0.25], ["Co", "4a", 0, 0, 0], ["Ta", "4b", 0.5, 0.5, 0.5], ["O", "24e", 0.2461, 0, 0]], "relaxed_in": "r²SCAN", "starting_structure": "a calculated one from the Open Quantum Materials Database"}, "ground_state": {"method": "r²SCAN", "program": "our DFT code", "energy_above_hull_meV_per_atom": 0, "magnetic_order": "none"}, "notes_on_the_results": {"notes": ["Charges from +1 to −3 were calculated, in a supercell of 60 atoms whose images lie 9.5 Å apart. There, at one mean-value k-point, away from Γ, VASP relaxed 18 defect structures with PBEsol, and then, with r²SCAN, the best at each charge that the defect held. A relaxation stops, often at its first step in the second functional, once it is predicted to gain under 4 meV more in the first or 8 meV in the second, and that gain is counted. One that runs out of steps may have up to 50 meV left. The size correction (after Kumagai and Oba) uses a static permittivity of 21.", "VASP then ran HSE06 on three of the defect's structures and on the perfect cell, with the atoms held. Those are the states that were stable in r²SCAN or might become so, and the hybrid hasn't tested any other charge. The valence-band top is the perfect cell's highest level, moved by r²SCAN's step from its k-point to the true top, and the gap of 4.0 eV is HSE06's by our DFT code. These values leave out spin–orbit coupling, which narrows the ground state's gap by 0.03 eV.", "As the Fermi level rises through the gap, the defect's charge seems to go from +1 to −3. (+1/−3) isn't settled: at a charge of 0, its hole might trap itself in so polar a crystal, and no distortion that would trap it was calculated. The charge of +1 may not be stable at all, since the state at a charge of −2 may lie lower.", "Counting from the valence-band top, the study from r²SCAN's energies, in the same gap, has (+1/−3) unsettled at 1.22 eV.", "At a charge of −3, its 6 nearest O (at first 1.91 Å away) move about 0.15 Å outwards. At a charge of +1, one O atom nearby moves 1.6 Å, and then has 2 O at 1.46 Å.", "At a charge of +1, HSE06 leaves a force of 1.2 eV/Å, net of any in the perfect cell, on an atom, so that state might gain up to some tenths of an eV by relaxing.", "At a charge of −1 or above, the vacancy's holes can bond the anions around it in many ways. So further starting structures brought those anions together, or moved one towards the empty site. The most promising new structures, if any, were also relaxed in r²SCAN, and count where it finds them clearly lower. A still lower one isn't ruled out. Not every starting structure settled in the search for a distortion that traps a hole at a charge of −3, so a lower state at a charge of −2 may have been missed.", "These further numbers aren't settled. By HSE06's own states, at +1, −1 and −3, (+1/−3) lies 1.27 eV above the valence-band top.", "The study in r²SCAN has these doubts, which the hybrid hasn't tested. With the Fermi level at the valence-band top, Ta on Co's site and a distant vacancy of Ta together cost 4.3 eV less, so there this vacancy may turn into such a pair."], "on_the_method": {"known_error": "This sort of defect wasn't checked systematically, but donors' levels deeper than 0.1 eV were 0.3 eV from measured ones on average, and anion vacancies' 0.5 eV."}}, "run_times": {"this_property": ["Our DFT code, r²SCAN single point (10 atoms, 5×5×5 k-mesh): 5 s on 4 vCPUs (AMD EPYC).", "Our DFT code, HSE06 single point with band energies (10 atoms, 5×5×5 k-mesh, bands at 1 k-point): 11 s on 16 vCPUs (AMD EPYC).", "Our DFT code, r²SCAN single point with band energies (10 atoms, 6×6×6 k-mesh, bands at 4 k-points): 6 s on 4 vCPUs (AMD EPYC).", "Our DFT code, r²SCAN DFPT Γ-point phonons, permittivity and Born charges with their ground state (10 atoms, 5×5×5 k-mesh, further k-points of its own for the field's response): 27 s on 16 vCPUs (AMD EPYC).", "pydefect, finite-size charge corrections, 27 runs: 2 to 6 s each on 4 vCPUs, summing to 74 s.", "Its runs, timed or not, include those on the perfect crystal, and the semilocal search for the defect's structures."]}}